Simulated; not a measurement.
{"formula": "Ta2Te2Se", "space_group": "C2/m", "property": "orbital make-up of the electronic states", "method": {"name": "r²SCAN+rVV10, with Löwdin's projections of the states", "program": "our DFT code", "known_error": "In our tests on 61 crystals, our DFT code and VASP agreed within 0.05 eV on a centre and 1 point on a share nine times in ten, but another choice of orbitals often changes a share by 10 to 60% of itself, and typically moves a centre by 0.1 eV, or by 0.3 for an early metal's d and 0.7 for a metal's p."}, "notes": ["Our DFT code projects the states on free atoms' orbitals, made orthogonal by Löwdin's method, and our own script averages over energy, so counts and shares are approximate.", "A shell's centre is the mean energy of the middle 80% of its filled states, over all its element's atoms, and its marks are the means around their 10% and 90% points. Its count includes its share of the bonds, so a formally empty shell has one too.", "Energies are from the Fermi level, and states are counted down to −17 eV. A shell may have gaps between its marks, so its centre is a mean and needn't be a level. Weight in a distant band can pull a mark far out, and the centre too.", "Densities of states are of both spins, and are converged to about 5%, except beside narrow peaks and in dips. Those at the Fermi level are averaged over about 0.1 eV, so beside a steep edge they take in its tail.", "The rest of the states lies in shells that aren't named, such as most elements' outer s, or in no orbital, as between the atoms. Most metals' empty p shells aren't projected on, so their neighbours' counts and shares take in part of that weight.", "These states are calculated without spin–orbit coupling, which would split Se 4p, Ta 5d and Te 5p."], "caution": "The crystal's structure or ground state is in some doubt; see the notes after the results.", "values": {"filled_shells": {"Ta 5d": {"electrons_per_atom": 4.1, "centre_eV": -2.41, "lower_mark_eV": -7.0, "upper_mark_eV": -0.6}, "Te 5s": {"electrons_per_atom": 1.8, "centre_eV": -11.5, "lower_mark_eV": -12.6, "upper_mark_eV": -6.6}, "Te 5p": {"electrons_per_atom": 4.1, "centre_eV": -3.27, "lower_mark_eV": -5.5, "upper_mark_eV": -1.1}, "Se 4p": {"electrons_per_atom": 4.4, "centre_eV": -3.57, "lower_mark_eV": -5.8, "upper_mark_eV": -1.5}}, "states_at_the_fermi_level_per_eV_per_atom": 0.41, "mean_states_per_eV_per_atom_in_ranges_from_the_fermi_level": {"−1.5 to 0 eV": 0.69, "−0.3 to 0 eV": 0.39, "0 to 0.3 eV": 0.54, "0 to 1.5 eV": 0.28}, "shares_at_the_fermi_level_percent": {"Ta 5d": 62, "Te 5p": 26, "Se 4p": 8, "Te 5s": 1, "the rest": 4}, "states_at_the_fermi_level_per_eV_per_atom_of_its_element": {"Ta 5d": 0.63, "Te 5s": 0.008, "Te 5p": 0.26, "Se 4p": 0.16}}, "structure": {"cell": {"a": 15.159, "b": 3.311, "c": 11.813, "beta": 121.73}, "sites": [["Ta", "4i", 0.0791, 0, 0.1381], ["Ta", "4i", 0.2745, 0, 0.6131], ["Te", "4i", 0.0708, 0, 0.3722], ["Te", "4i", 0.2962, 0, 0.2592], ["Se", "4i", 0.4144, 0, 0.0381]], "relaxed_in": "r²SCAN+rVV10", "starting_structure": "a calculated one from the Open Quantum Materials Database"}, "ground_state": {"method": "r²SCAN+rVV10", "program": "our DFT code", "energy_above_hull_meV_per_atom": 45, "magnetic_order": "none"}, "notes_on_the_results": {"notes": ["Within 1.5 eV of the Fermi level the density of states, per eV and atom and averaged over about 0.1 eV, is highest (1.27) at −0.90 eV. It stays above half of that from −1.28 to −0.58 eV. Within 1.5 eV of the Fermi level it is lowest (0.062) at +0.60 eV.", "The remaining notes are on the crystal's structure and ground state.", "The crystal lies 45 meV per atom above another structure of this formula, one from OQMD in space group C2/m too but with its atoms arranged differently."]}, "run_times": {"this_property": ["Our DFT code, r²SCAN+rVV10 single point with density of states (10 atoms, 11×11×11 k-mesh, 21×21×21 k-mesh for the density of states): 8.1 min on 16 vCPUs (Intel Xeon)."]}}